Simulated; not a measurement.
{"formula": "Ni9Ga2Sn", "space_group": "P4/mmm", "property": "magnetocrystalline anisotropy and orbital moments", "method": {"name": "r²SCAN with spin–orbit coupling, in the projected form, by second variation, summed by tetrahedra, without the spins' canting", "program": "dft", "known_error": "On 20 ferromagnetic metals in our tests, given their measured structures and orders, it had the measured easy direction for 16 and the anisotropy constant within a factor of two for 10, but another order can reverse its sign. r²SCAN has no unique form for spins that can tilt. On 60 random magnets with small cells, in the DFT code but with smearing, older PAW data and coarser k-meshes, the spin–orbit part in its multicollinear form, which we trust less, differed from the projected form's by a median of 21%, and had the other sign for 6."}, "notes": ["These values belong to the calculated collinear order, which may well not be the real one, and another order would have others.", "The anisotropy is for 0 K, and includes the dipolar energy. We haven't tested the orbital moments against measurements.", "An element's sites are numbered as they come in the structure."], "caution": "The crystal's structure or ground state is in some doubt; see the notes after the results.", "structure": {"cell": {"a": 3.605, "c": 10.695}, "sites": [["Ni", "1a", 0, 0, 0], ["Ni", "2e", 0, 0.5, 0.5], ["Ni", "2g", 0, 0, 0.3382], ["Ni", "4i", 0, 0.5, 0.1778], ["Ga", "2h", 0.5, 0.5, 0.3387], ["Sn", "1c", 0.5, 0.5, 0]], "relaxed_in": "r²SCAN", "starting_structure": "a calculated one from the Alexandria database"}, "values": {"anisotropy_constant_MJ_per_m3": -0.1, "anisotropy_energy_meV_per_magnetic_atom": -0.011, "easy_plane_at_right_angles_to": "c", "direction_is_clear_of_the_k_point_error": true, "spin_magnetisation_T": 0.19, "orbital_moments_μB": {"spins along c": {"Ni1": 0.0, "Ni2": 0.026, "Ni3": 0.022, "Ni4": 0.019}, "spins along a": {"Ni1": 0.005, "Ni2": 0.022, "Ni3": 0.029, "Ni4": 0.014}}}, "ground_state": {"method": "r²SCAN", "program": "dft", "energy_above_hull_meV_per_atom": 9, "magnetic_order": "ferromagnetic", "kind_of_order_is_decided_in_this_method": false}, "notes_on_the_results": {"notes": ["Spin–orbit coupling is added to the collinear state by second variation. In r²SCAN the spin moments within atomic spheres are Ni1 0.07, Ni2 0.40, Ni3 0.42, Ni4 0.24 μB.", "The spins lie in the plane at right angles to c. Along c they cost 0.0113 meV per magnetic atom more, so K = −0.104 MJ/m³, to within about 0.023 from the k-points and how they are summed.", "In meV per magnetic atom, the energy along a less that along c is made of −0.0094 from spin–orbit coupling in second variation with smearing, −0.0017 from removing the smearing and −0.0002 from the dipolar fields between the atoms (without a sample's shape). Half the change in each element's spin–orbit energy is Ni −0.0068, Ga −0.0006, Sn −0.0010. That splits what two elements cause together equally between them, and would add up to the first part if second order were exact.", "Orbital moments are means over a site's atoms, projected on orthogonalised (Löwdin) atomic orbitals, in second variation, and positive where parallel to the atom's spin.", "The anisotropy field 2|K|/M would be 1.42 T, but no field, magnetic hardness or energy product is given as a value where μ₀M is under 0.2 T.", "The dipolar part is summed over the spin density of the run without spin–orbit coupling. It leaves out each atom's field on itself, taking an atom to be all the points that lie nearest to it.", "In its projected form, r²SCAN sees the spin density only along the direction that is being tested, so a tilt of the spins away from that direction has no exchange field. Symmetry lets the spins cant when they lie along some of these directions. The projected form leaves out the energy of that canting, which can exceed the whole anisotropy, and reverse its sign.", "The finest k-mesh has 2,304 points. The directions' energies are summed on it by tetrahedra, which have no smearing but converge more slowly with the k-mesh. The density, the spin and orbital moments and the elements' shares have a Gaussian smearing of 0.1 eV. The PAW data and the cutoff, of 528 eV, are the defaults of the DFT code.", "The remaining notes are on the crystal's structure and ground state.", "The magnetic order is undecided, since the lowest states are too close to rank with confidence. DFT often gives a metal weak moments that the real one lacks, so this one's may not be real."]}, "run_times": {"this_property": ["r²SCAN single point (12 atoms, 288 k-points, spin-polarised): 21 s on 4 vCPUs (Intel Xeon).", "NumPy and SciPy, dipolar sum over the spin density: 4 s on 4 vCPUs (Intel Xeon).", "r²SCAN single point with force-theorem magnetic anisotropy, continued from the converged state (12 atoms, 288 k-points, 2,304-point k-mesh for the non-self-consistent bands, spin-polarised): 4.1 min on 4 vCPUs (Intel Xeon).", "Together these used 18 vCPU-minutes."]}}